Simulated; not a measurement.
{"formula": "MnAu7In2Sb2", "space_group": "I4/mmm", "property": "Bader charges", "method": {"name": "r²SCAN, with Bader's analysis of the density", "program": "our DFT code", "known_error": "In our tests on over 100 crystals, our DFT code's and VASP's mean charges of an element differed by 0.01 e in the median, and by about 0.3 e at most, in perchlorates, where our DFT code's match a calculation with all the electrons."}, "notes": ["Sites are numbered by element in the order of the structure's list, and are given only where an element's atoms differ by 0.05 e or more.", "A Bader charge is not an oxidation state: in a salt it's usually smaller, and in an alloy it also counts how the atoms share the space.", "Our own script averages the atoms' charges, and gives any maximum of the density on a bond between two like atoms of a non-metal or metalloid to those atoms.", "Electrons between the atoms, as in an electride, count as an atom's unless the density has a maximum there.", "The values leave out spin–orbit coupling.", "The remaining notes are on the crystal's structure and ground state.", "r²SCAN can give a metal moments that are too large, or that the real one lacks, and can choose the wrong order."], "caution": "The crystal's structure or ground state is in some doubt; see the notes after the results.", "values": {"mean_charges_e": {"Mn": 1.08, "Au": -0.5, "In": 0.7, "Sb": 0.51}, "charges_of_unlike_sites_e": {"Au1": -0.44, "Au2": -0.7, "Au3": -0.42}, "mean_basin_volumes_Å3": {"Mn": 11.2, "Au": 22.3, "In": 24.5, "Sb": 25.5}}, "structure": {"cell": {"a": 4.022, "c": 33.019}, "sites": [["Mn", "2a", 0, 0, 0], ["Au", "2b", 0, 0, 0.5], ["Au", "4e", 0, 0, 0.2952], ["Au", "8g", 0, 0.5, 0.0637], ["In", "4e", 0, 0, 0.3763], ["Sb", "4e", 0, 0, 0.212]], "relaxed_in": "r²SCAN", "starting_structure": "a calculated one from the Alexandria database"}, "ground_state": {"method": "r²SCAN", "program": "our DFT code", "energy_above_hull_meV_per_atom": 82, "magnetic_order": "antiferromagnetic"}, "notes_on_the_results": {"notes": ["The remaining notes are on the crystal's structure and ground state.", "In its magnetic order, a distortion strains the crystal by up to 0.4%, which is averaged out in the structure that is given."]}, "run_times": {"this_property": ["Our DFT code, r²SCAN single point with Bader charges (24 atoms, 192 k-points, spin-polarised): 3.2 min on 16 vCPUs (Intel Xeon)."]}}